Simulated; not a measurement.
{"material": "amorphous Lu₀.₆Ga₀.₄O₁.₅ on 4H-SiC", "family": "amorphous insulators on GaN and silicon carbide", "design": {"channel": "4H-SiC", "host": "Lu", "guest": "Ga", "share": 0.4, "nitrogen": 0}, "what": "one periodic stack of amorphous Lu₀.₆Ga₀.₄O₁.₅ and 4H-SiC(0001), with two interfaces", "formula": "Ga16Lu24C120H24O72Si120", "method": "Quenched from the melt with the learned potential PET-MAD, and partly relaxed in r²SCAN with the channel's inner planes held. The barriers use this stack's line-up, HSE06 edges for the channel, and dielectric-dependent PBE0 edges for the vibrating glass. The channel is two mirrored halves, whose backs are capped with hydrogen and face each other across a gap.", "check_against_measurements": {"summary": "Barriers for holes were compared with 18 photoemission values from three groups, mostly of simple oxides on GaN. A change of insulator within one group's values was 0.63 eV off, against 1.03 eV for predicting no change, but among the metal oxides alone it was hardly better than predicting no change. Barriers for electrons failed the same check (1.6 eV off, no better than no change), and oxynitrides, the interface's own dipole and the other properties are unchecked.", "properties": {"barrier for holes": {"bar": "missed, with an error in a change of 0.63 eV, where 0.5 was allowed and predicting no change gives 1.03", "least_change_taken_as_resolved": "0.65 eV"}}, "failed": {"barrier for electrons": "an error in a change of 1.63 eV, against a bar of 0.50 and 1.60 for predicting no change"}}, "known_limit": "Against 12 measured cases on GaN and SiC, ten of this method's conduction edges were within about 0.8 eV, as often high as low. MgO's was about 3 eV too low, and that of an oxide of Al and Ti 1.5 eV too high. So a change in the barrier for electrons between insulators was no better than predicting none.", "caveats": ["By our own rule, a cell is partly crystallised if its cations' strongest Bragg peak is over half a perfect crystal's. Glassy ones have 0.15 to 0.4 of it, and some lie between.", "The hybrid's gaps of these glasses can miss those of real films by about 2 eV either way. Silica's is 9.9 eV against a measured 8.9 (Afanas'ev and Stesmans, 2000), and MgO's barriers on GaN are 2.3 eV for holes and 0.1 for electrons, against a measured 1.2 and 2.8 (Supardan and colleagues, 2019)."], "quench_ps": 13.8, "partly_crystallised": false, "strongest_bragg_peak_of_the_cations": 0.182, "barriers_ev": {"electrons": 0.203, "holes": 2.008}, "r2scan_gap_at_one_k_point_ev": 0.036, "largest_force_left_ev_angstrom": 0.146, "structure_from_learned_potential": {"lattice_angstrom": [[9.228, 5.328, 0.0], [-9.228, 5.328, 0.0], [0.0, 0.0, 45.234]], "sites_fractional": [["Si", 0.0025, 0.5053, 0.6063], ["Si", 0.1712, 0.8335, 0.6081], ["Si", 0.01, 0.0055, 0.6054], ["Si", 0.1638, 0.3363, 0.6052], ["Si", 0.3406, 0.6704, 0.6056], ["Si", 0.3353, 0.1702, 0.6066], ["Si", 0.4916, 0.4926, 0.605], ["Si", 0.6686, 0.8409, 0.6088], ["Si", 0.5018, 0.0045, 0.6067], ["Si", 0.6687, 0.3425, 0.6039], ["Si", 0.8329, 0.6782, 0.6051], ["Si", 0.8328, 0.1711, 0.6072], ["C", 0.1711, 0.6689, 0.5926], ["C", 0.3345, 0.0019, 0.5931], ["C", 0.1714, 0.1727, 0.5913], ["C", 0.3317, 0.5016, 0.5911], ["C", 0.505, 0.8402, 0.5928], ["C", 0.5, 0.3334, 0.5909], ["C", 0.6605, 0.6695, 0.5931], ["C", 0.8362, 0.0038, 0.5939], ["C", 0.6677, 0.1712, 0.5926], ["C", 0.8367, 0.5089, 0.592], ["C", 0.006, 0.837, 0.592], ["C", 0.9961, 0.3357, 0.5922], ["Si", 0.1673, 0.6671, 0.5506], ["Si", 0.3331, 0.0, 0.5508], ["Si", 0.1678, 0.1677, 0.5501], ["Si", 0.3329, 0.5002, 0.5499], ["Si", 0.5012, 0.8346, 0.5506], ["Si", 0.4995, 0.333, 0.5497], ["Si", 0.6651, 0.6677, 0.5507], ["Si", 0.8334, 0.0004, 0.551], ["Si", 0.6668, 0.1671, 0.5503], ["Si", 0.8343, 0.5019, 0.5502], ["Si", 0.0018, 0.8339, 0.5504], ["Si", 0.9988, 0.3334, 0.5503], ["C", 0.1667, 0.5, 0.5364], ["C", 0.3333, 0.8333, 0.5364], ["C", 0.1667, 1.0, 0.5364], ["C", 0.3333, 0.3333, 0.5364], ["C", 0.5, 0.6667, 0.5364], ["C", 0.5, 0.1667, 0.5364], ["C", 0.6667, 0.5, 0.5364], ["C", 0.8333, 0.8333, 0.5364], ["C", 0.6667, 1.0, 0.5364], ["C", 0.8333, 0.3333, 0.5364], ["C", 0.0, 0.6667, 0.5364], ["C", 0.0, 0.1667, 0.5364], ["Si", 0.1667, 0.5, 0.4945], ["Si", 0.3333, 0.8333, 0.4945], ["Si", 0.1667, 1.0, 0.4945], ["Si", 0.3333, 0.3333, 0.4945], ["Si", 0.5, 0.6667, 0.4945], ["Si", 0.5, 0.1667, 0.4945], ["Si", 0.6667, 0.5, 0.4945], ["Si", 0.8333, 0.8333, 0.4945], ["Si", 0.6667, 1.0, 0.4945], ["Si", 0.8333, 0.3333, 0.4945], ["Si", 0.0, 0.6667, 0.4945], ["Si", 0.0, 0.1667, 0.4945], ["C", 0.1667, 0.6667, 0.4806], ["C", 0.3333, 0.0, 0.4806], ["C", 0.1667, 0.1667, 0.4806], ["C", 0.3333, 0.5, 0.4806], ["C", 0.5, 0.8333, 0.4806], ["C", 0.5, 0.3333, 0.4806], ["C", 0.6667, 0.6667, 0.4806], ["C", 0.8333, 0.0, 0.4806], ["C", 0.6667, 0.1667, 0.4806], ["C", 0.8333, 0.5, 0.4806], ["C", 0.0, 0.8333, 0.4806], ["C", 0.0, 0.3333, 0.4806], ["Si", 0.1667, 0.6667, 0.4388], ["Si", 0.3333, 0.0, 0.4388], ["Si", 0.1667, 0.1667, 0.4388], ["Si", 0.3333, 0.5, 0.4388], ["Si", 0.5, 0.8333, 0.4388], ["Si", 0.5, 0.3333, 0.4388], ["Si", 0.6667, 0.6667, 0.4388], ["Si", 0.8333, 0.0, 0.4388], ["Si", 0.6667, 0.1667, 0.4388], ["Si", 0.8333, 0.5, 0.4388], ["Si", 0.0, 0.8333, 0.4388], ["Si", 0.0, 0.3333, 0.4388], ["C", 1.0, 0.5, 0.4251], ["C", 0.1667, 0.8333, 0.4251], ["C", 0.0, 0.0, 0.4251], ["C", 0.1667, 0.3333, 0.4251], ["C", 0.3333, 0.6667, 0.4251], ["C", 0.3333, 0.1667, 0.4251], ["C", 0.5, 0.5, 0.4251], ["C", 0.6667, 0.8333, 0.4251], ["C", 0.5, 1.0, 0.4251], ["C", 0.6667, 0.3333, 0.4251], ["C", 0.8333, 0.6667, 0.4251], ["C", 0.8333, 0.1667, 0.4251], ["Si", 1.0, 0.5, 0.3832], ["Si", 0.1667, 0.8333, 0.3832], ["Si", 0.0, 0.0, 0.3832], ["Si", 0.1667, 0.3333, 0.3832], ["Si", 0.3333, 0.6667, 0.3832], ["Si", 0.3333, 0.1667, 0.3832], ["Si", 0.5, 0.5, 0.3832], ["Si", 0.6667, 0.8333, 0.3832], ["Si", 0.5, 1.0, 0.3832], ["Si", 0.6667, 0.3333, 0.3832], ["Si", 0.8333, 0.6667, 0.3832], ["Si", 0.8333, 0.1667, 0.3832], ["C", 0.1667, 0.6667, 0.3692], ["C", 0.3333, 0.0, 0.3692], ["C", 0.1667, 0.1667, 0.3692], ["C", 0.3333, 0.5, 0.3692], ["C", 0.5, 0.8333, 0.3692], ["C", 0.5, 0.3333, 0.3692], ["C", 0.6667, 0.6667, 0.3692], ["C", 0.8333, 0.0, 0.3692], ["C", 0.6667, 0.1667, 0.3692], ["C", 0.8333, 0.5, 0.3692], ["C", 0.0, 0.8333, 0.3692], ["C", 0.0, 0.3333, 0.3692], ["H", 0.1667, 0.6667, 0.3456], ["H", 0.3333, 0.0, 0.3456], ["H", 0.1667, 0.1667, 0.3456], ["H", 0.3333, 0.5, 0.3456], ["H", 0.5, 0.8333, 0.3456], ["H", 0.5, 0.3333, 0.3456], ["H", 0.6667, 0.6667, 0.3456], ["H", 0.8333, 0.0, 0.3456], ["H", 0.6667, 0.1667, 0.3456], ["H", 0.8333, 0.5, 0.3456], ["H", 0.0, 0.8333, 0.3456], ["H", 0.0, 0.3333, 0.3456], ["Si", 0.9964, 0.4982, 0.9992], ["Si", 0.1658, 0.828, 0.001], ["Si", 0.9972, 0.0013, 1.0], ["Si", 0.1655, 0.331, 0.0004], ["Si", 0.3307, 0.6624, 0.9996], ["Si", 0.3268, 0.1601, 0.999], ["Si", 0.4934, 0.4977, 0.9995], ["Si", 0.6626, 0.8362, 0.9997], ["Si", 0.4952, 0.9985, 0.0007], ["Si", 0.6643, 0.3316, 0.9994], ["Si", 0.8262, 0.6662, 0.9989], ["Si", 0.8293, 0.166, 0.9998], ["C", 0.1637, 0.6614, 0.0144], ["C", 0.3304, 0.9981, 0.0149], ["C", 0.1641, 0.1636, 0.0146], ["C", 0.3296, 0.4971, 0.015], ["C", 0.4965, 0.8328, 0.0144], ["C", 0.496, 0.3299, 0.013], ["C", 0.6617, 0.6678, 0.0137], ["C", 0.8309, 0.0004, 0.014], ["C", 0.664, 0.166, 0.0145], ["C", 0.8291, 0.5003, 0.0135], ["C", 0.9963, 0.8322, 0.0133], ["C", 0.9967, 0.3313, 0.0139], ["Si", 0.1663, 0.6653, 0.0555], ["Si", 0.3331, 1.0, 0.0558], ["Si", 0.1665, 0.1661, 0.0556], ["Si", 0.3328, 0.4996, 0.0556], ["Si", 0.4994, 0.8331, 0.0555], ["Si", 0.4991, 0.3325, 0.0549], ["Si", 0.666, 0.667, 0.0552], ["Si", 0.833, 0.0002, 0.0554], ["Si", 0.6664, 0.1668, 0.0556], ["Si", 0.8326, 0.5004, 0.0551], ["Si", 0.9989, 0.8329, 0.0551], ["Si", 0.9995, 0.3331, 0.0552], ["C", 0.1667, 0.5, 0.0695], ["C", 0.3333, 0.8333, 0.0695], ["C", 0.1667, 1.0, 0.0695], ["C", 0.3333, 0.3333, 0.0695], ["C", 0.5, 0.6667, 0.0695], ["C", 0.5, 0.1667, 0.0695], ["C", 0.6667, 0.5, 0.0695], ["C", 0.8333, 0.8333, 0.0695], ["C", 0.6667, 1.0, 0.0695], ["C", 0.8333, 0.3333, 0.0695], ["C", 0.0, 0.6667, 0.0695], ["C", 0.0, 0.1667, 0.0695], ["Si", 0.1667, 0.5, 0.1113], ["Si", 0.3333, 0.8333, 0.1113], ["Si", 0.1667, 1.0, 0.1113], ["Si", 0.3333, 0.3333, 0.1113], ["Si", 0.5, 0.6667, 0.1113], ["Si", 0.5, 0.1667, 0.1113], ["Si", 0.6667, 0.5, 0.1113], ["Si", 0.8333, 0.8333, 0.1113], ["Si", 0.6667, 1.0, 0.1113], ["Si", 0.8333, 0.3333, 0.1113], ["Si", 0.0, 0.6667, 0.1113], ["Si", 0.0, 0.1667, 0.1113], ["C", 0.1667, 0.6667, 0.1253], ["C", 0.3333, 0.0, 0.1253], ["C", 0.1667, 0.1667, 0.1253], ["C", 0.3333, 0.5, 0.1253], ["C", 0.5, 0.8333, 0.1253], ["C", 0.5, 0.3333, 0.1253], ["C", 0.6667, 0.6667, 0.1253], ["C", 0.8333, 0.0, 0.1253], ["C", 0.6667, 0.1667, 0.1253], ["C", 0.8333, 0.5, 0.1253], ["C", 0.0, 0.8333, 0.1253], ["C", 0.0, 0.3333, 0.1253], ["Si", 0.1667, 0.6667, 0.167], ["Si", 0.3333, 0.0, 0.167], ["Si", 0.1667, 0.1667, 0.167], ["Si", 0.3333, 0.5, 0.167], ["Si", 0.5, 0.8333, 0.167], ["Si", 0.5, 0.3333, 0.167], ["Si", 0.6667, 0.6667, 0.167], ["Si", 0.8333, 0.0, 0.167], ["Si", 0.6667, 0.1667, 0.167], ["Si", 0.8333, 0.5, 0.167], ["Si", 0.0, 0.8333, 0.167], ["Si", 0.0, 0.3333, 0.167], ["C", 1.0, 0.5, 0.1808], ["C", 0.1667, 0.8333, 0.1808], ["C", 0.0, 0.0, 0.1808], ["C", 0.1667, 0.3333, 0.1808], ["C", 0.3333, 0.6667, 0.1808], ["C", 0.3333, 0.1667, 0.1808], ["C", 0.5, 0.5, 0.1808], ["C", 0.6667, 0.8333, 0.1808], ["C", 0.5, 1.0, 0.1808], ["C", 0.6667, 0.3333, 0.1808], ["C", 0.8333, 0.6667, 0.1808], ["C", 0.8333, 0.1667, 0.1808], ["Si", 1.0, 0.5, 0.2227], ["Si", 0.1667, 0.8333, 0.2227], ["Si", 0.0, 0.0, 0.2227], ["Si", 0.1667, 0.3333, 0.2227], ["Si", 0.3333, 0.6667, 0.2227], ["Si", 0.3333, 0.1667, 0.2227], ["Si", 0.5, 0.5, 0.2227], ["Si", 0.6667, 0.8333, 0.2227], ["Si", 0.5, 1.0, 0.2227], ["Si", 0.6667, 0.3333, 0.2227], ["Si", 0.8333, 0.6667, 0.2227], ["Si", 0.8333, 0.1667, 0.2227], ["C", 0.1667, 0.6667, 0.2366], ["C", 0.3333, 0.0, 0.2366], ["C", 0.1667, 0.1667, 0.2366], ["C", 0.3333, 0.5, 0.2366], ["C", 0.5, 0.8333, 0.2366], ["C", 0.5, 0.3333, 0.2366], ["C", 0.6667, 0.6667, 0.2366], ["C", 0.8333, 0.0, 0.2366], ["C", 0.6667, 0.1667, 0.2366], ["C", 0.8333, 0.5, 0.2366], ["C", 0.0, 0.8333, 0.2366], ["C", 0.0, 0.3333, 0.2366], ["H", 0.1667, 0.6667, 0.2603], ["H", 0.3333, 0.0, 0.2603], ["H", 0.1667, 0.1667, 0.2603], ["H", 0.3333, 0.5, 0.2603], ["H", 0.5, 0.8333, 0.2603], ["H", 0.5, 0.3333, 0.2603], ["H", 0.6667, 0.6667, 0.2603], ["H", 0.8333, 0.0, 0.2603], ["H", 0.6667, 0.1667, 0.2603], ["H", 0.8333, 0.5, 0.2603], ["H", 0.0, 0.8333, 0.2603], ["H", 0.0, 0.3333, 0.2603], ["O", 0.8148, 0.1651, 0.6449], ["O", 0.0383, 0.2275, 0.696], ["O", 0.4887, 0.973, 0.7809], ["O", 0.2109, 0.178, 0.8368], ["O", 0.0995, 0.3456, 0.8666], ["O", 0.1431, 0.62, 0.8911], ["Lu", 0.7672, 0.4268, 0.8027], ["Ga", 0.7826, 0.6781, 0.945], ["O", 0.9589, 0.431, 0.7924], ["O", 0.8001, 0.639, 0.8065], ["O", 0.1007, 0.7501, 0.7547], ["O", 0.999, 0.0095, 0.9637], ["Ga", 0.1485, 0.4546, 0.9011], ["O", 0.1088, 0.1034, 0.9098], ["O", 0.1701, 0.3207, 0.9653], ["O", 0.1851, 0.3389, 0.7546], ["O", 0.1926, 0.4105, 0.8105], ["Ga", 0.4586, 0.6298, 0.9386], ["O", 0.7881, 0.5745, 0.741], ["Lu", 0.1561, 0.0299, 0.8714], ["Lu", 0.9288, 0.6053, 0.884], ["O", 0.7624, 0.1235, 0.8514], ["O", 0.4627, 0.4588, 0.6404], ["Ga", 0.0513, 0.1841, 0.9389], ["Lu", 0.5698, 0.9301, 0.688], ["Lu", 0.3261, 0.8349, 0.7491], ["O", 0.3392, 0.6587, 0.9646], ["Lu", 0.3791, 0.5187, 0.7367], ["O", 0.8003, 0.3567, 0.6917], ["O", 0.9947, 0.3043, 0.9208], ["Ga", 0.6918, 0.697, 0.7865], ["O", 0.8067, 0.4103, 0.9082], ["O", 0.8789, 0.8792, 0.7044], ["O", 0.9205, 0.1311, 0.7918], ["O", 0.6688, 0.8533, 0.6472], ["O", 0.3396, 0.1723, 0.6429], ["O", 0.0071, 0.4391, 0.7338], ["O", 0.5456, 0.1355, 0.6929], ["O", 0.5942, 0.2069, 0.822], ["Lu", 0.199, 0.6309, 0.6724], ["Lu", 0.5308, 0.6325, 0.6677], ["Ga", 0.7298, 0.7094, 0.7205], ["O", 0.7676, 0.0822, 0.7118], ["O", 0.6691, 0.3246, 0.9633], ["Lu", 0.6205, 0.3526, 0.7202], ["O", 0.4907, 0.8031, 0.916], ["Ga", 0.9656, 0.5873, 0.7355], ["O", 0.677, 0.3568, 0.6404], ["O", 0.3353, 0.4977, 0.9091], ["O", 0.4078, 0.3351, 0.7197], ["O", 0.4917, 0.5012, 0.9645], ["Ga", 0.8545, 0.3361, 0.9404], ["Lu", 0.4003, 0.6291, 0.8123], ["O", 0.8249, 0.698, 0.6403], ["Lu", 0.5246, 0.4903, 0.8879], ["Lu", 0.9498, 0.2957, 0.8307], ["O", 0.9395, 0.7441, 0.9203], ["Ga", 0.6089, 0.962, 0.9389], ["O", 0.7259, 0.5872, 0.8667], ["O", 0.1821, 0.0811, 0.6943], ["O", 0.9837, 0.838, 0.8561], ["O", 0.4976, 0.0064, 0.9648], ["O", 0.6345, 0.6477, 0.921], ["Lu", 0.0691, 0.883, 0.7211], ["O", 0.1892, 0.8274, 0.6444], ["Ga", 0.11, 0.4495, 0.7704], ["O", 0.0307, 0.0137, 0.6407], ["Lu", 0.906, 0.0329, 0.6712], ["O", 0.171, 0.8219, 0.9663], ["Lu", 0.2567, 0.2948, 0.6733], ["O", 0.3185, 0.1396, 0.9632], ["O", 0.662, 0.848, 0.9637], ["O", 0.4279, 0.5138, 0.848], ["Lu", 0.6809, 0.2531, 0.873], ["O", 0.4262, 0.8132, 0.8409], ["Ga", 0.4965, 0.1518, 0.7857], ["O", 0.2877, 0.6278, 0.7674], ["O", 0.6325, 0.1104, 0.9134], ["O", 0.6424, 0.2989, 0.7636], ["O", 0.5675, 0.7393, 0.7119], ["O", 0.6619, 0.5555, 0.6923], ["Lu", 0.323, 0.0118, 0.6738], ["O", 0.2749, 0.9563, 0.8985], ["Lu", 0.4962, 0.1845, 0.9336], ["Lu", 0.1554, 0.1917, 0.7908], ["O", 0.1499, 0.3368, 0.6404], ["O", 0.6755, 0.7963, 0.8209], ["O", 0.3082, 0.0036, 0.7284], ["O", 0.0247, 0.6749, 0.6973], ["O", 0.8213, 0.1625, 0.9634], ["Lu", 0.8481, 0.5569, 0.6665], ["O", 0.0057, 0.5161, 0.6428], ["O", 0.5053, 0.5704, 0.7779], ["O", 0.3653, 0.6783, 0.6417], ["O", 0.0838, 0.0466, 0.7521], ["O", 0.3136, 0.5149, 0.6908], ["Lu", 0.8834, 0.0408, 0.7478], ["O", 0.5135, 0.017, 0.6438], ["O", 0.9804, 0.4891, 0.9641], ["O", 0.3428, 0.1781, 0.7775], ["O", 0.8576, 0.4243, 0.8474], ["Ga", 0.9135, 0.2868, 0.7065], ["Lu", 0.1273, 0.933, 0.9357], ["Ga", 0.2804, 0.1581, 0.7366], ["O", 0.3507, 0.8172, 0.6996], ["Ga", 0.6749, 0.21, 0.661], ["O", 0.7684, 0.8204, 0.7565], ["Lu", 0.3472, 0.8064, 0.8856], ["Ga", 0.801, 0.7385, 0.8412], ["O", 0.5006, 0.2823, 0.8926], ["Lu", 0.6201, 0.9796, 0.821], ["Ga", 0.25, 0.3589, 0.8464]]}, "structure_after_r2scan": {"lattice_angstrom": [[9.228, 5.328, 0.0], [-9.228, 5.328, 0.0], [0.0, 0.0, 45.234]], "sites_fractional": [["Si", 0.0027, 0.5047, 0.6067], ["Si", 0.1701, 0.832, 0.6079], ["Si", 0.0078, 0.0064, 0.6047], ["Si", 0.1667, 0.3398, 0.6056], ["Si", 0.3431, 0.6701, 0.6052], ["Si", 0.3357, 0.1666, 0.6068], ["Si", 0.4912, 0.4896, 0.6041], ["Si", 0.6702, 0.8394, 0.6081], ["Si", 0.5022, 0.003, 0.6063], ["Si", 0.6705, 0.3414, 0.6046], ["Si", 0.8297, 0.6714, 0.6053], ["Si", 0.8334, 0.1685, 0.6078], ["C", 0.1713, 0.6674, 0.5925], ["C", 0.3336, 0.9992, 0.5926], ["C", 0.1724, 0.1733, 0.5915], ["C", 0.3327, 0.5013, 0.5902], ["C", 0.5058, 0.8393, 0.5921], ["C", 0.5007, 0.3302, 0.5908], ["C", 0.6597, 0.6667, 0.5926], ["C", 0.8355, 0.0026, 0.593], ["C", 0.6683, 0.17, 0.5925], ["C", 0.8366, 0.5064, 0.5916], ["C", 0.0024, 0.8345, 0.5925], ["C", 0.9965, 0.3343, 0.5926], ["Si", 0.1677, 0.667, 0.5507], ["Si", 0.3333, 1.0, 0.5508], ["Si", 0.1687, 0.1686, 0.5503], ["Si", 0.3332, 0.5004, 0.5497], ["Si", 0.5017, 0.8347, 0.5505], ["Si", 0.4999, 0.3324, 0.5498], ["Si", 0.6651, 0.6673, 0.5506], ["Si", 0.8334, 0.0006, 0.5509], ["Si", 0.6673, 0.1674, 0.5506], ["Si", 0.8346, 0.5015, 0.5503], ["Si", 0.0014, 0.8336, 0.5507], ["Si", 0.9991, 0.3334, 0.5507], ["C", 0.1667, 0.5, 0.5364], ["C", 0.3333, 0.8333, 0.5364], ["C", 0.1667, 1.0, 0.5364], ["C", 0.3333, 0.3333, 0.5364], ["C", 0.5, 0.6667, 0.5364], ["C", 0.5, 0.1667, 0.5364], ["C", 0.6667, 0.5, 0.5364], ["C", 0.8333, 0.8333, 0.5364], ["C", 0.6667, 1.0, 0.5364], ["C", 0.8333, 0.3333, 0.5364], ["C", 0.0, 0.6667, 0.5364], ["C", 0.0, 0.1667, 0.5364], ["Si", 0.1667, 0.5, 0.4945], ["Si", 0.3333, 0.8333, 0.4945], ["Si", 0.1667, 1.0, 0.4945], ["Si", 0.3333, 0.3333, 0.4945], ["Si", 0.5, 0.6667, 0.4945], ["Si", 0.5, 0.1667, 0.4945], ["Si", 0.6667, 0.5, 0.4945], ["Si", 0.8333, 0.8333, 0.4945], ["Si", 0.6667, 1.0, 0.4945], ["Si", 0.8333, 0.3333, 0.4945], ["Si", 0.0, 0.6667, 0.4945], ["Si", 0.0, 0.1667, 0.4945], ["C", 0.1667, 0.6667, 0.4806], ["C", 0.3333, 0.0, 0.4806], ["C", 0.1667, 0.1667, 0.4806], ["C", 0.3333, 0.5, 0.4806], ["C", 0.5, 0.8333, 0.4806], ["C", 0.5, 0.3333, 0.4806], ["C", 0.6667, 0.6667, 0.4806], ["C", 0.8333, 0.0, 0.4806], ["C", 0.6667, 0.1667, 0.4806], ["C", 0.8333, 0.5, 0.4806], ["C", 0.0, 0.8333, 0.4806], ["C", 0.0, 0.3333, 0.4806], ["Si", 0.1667, 0.6667, 0.4388], ["Si", 0.3333, 0.0, 0.4388], ["Si", 0.1667, 0.1667, 0.4388], ["Si", 0.3333, 0.5, 0.4388], ["Si", 0.5, 0.8333, 0.4388], ["Si", 0.5, 0.3333, 0.4388], ["Si", 0.6667, 0.6667, 0.4388], ["Si", 0.8333, 0.0, 0.4388], ["Si", 0.6667, 0.1667, 0.4388], ["Si", 0.8333, 0.5, 0.4388], ["Si", 0.0, 0.8333, 0.4388], ["Si", 0.0, 0.3333, 0.4388], ["C", 1.0, 0.5, 0.4251], ["C", 0.1667, 0.8333, 0.4251], ["C", 0.0, 0.0, 0.4251], ["C", 0.1667, 0.3333, 0.4251], ["C", 0.3333, 0.6667, 0.4251], ["C", 0.3333, 0.1667, 0.4251], ["C", 0.5, 0.5, 0.4251], ["C", 0.6667, 0.8333, 0.4251], ["C", 0.5, 1.0, 0.4251], ["C", 0.6667, 0.3333, 0.4251], ["C", 0.8333, 0.6667, 0.4251], ["C", 0.8333, 0.1667, 0.4251], ["Si", 1.0, 0.5, 0.3832], ["Si", 0.1667, 0.8333, 0.3832], ["Si", 0.0, 0.0, 0.3832], ["Si", 0.1667, 0.3333, 0.3832], ["Si", 0.3333, 0.6667, 0.3832], ["Si", 0.3333, 0.1667, 0.3832], ["Si", 0.5, 0.5, 0.3832], ["Si", 0.6667, 0.8333, 0.3832], ["Si", 0.5, 1.0, 0.3832], ["Si", 0.6667, 0.3333, 0.3832], ["Si", 0.8333, 0.6667, 0.3832], ["Si", 0.8333, 0.1667, 0.3832], ["C", 0.1667, 0.6667, 0.3692], ["C", 0.3333, 0.0, 0.3692], ["C", 0.1667, 0.1667, 0.3692], ["C", 0.3333, 0.5, 0.3692], ["C", 0.5, 0.8333, 0.3692], ["C", 0.5, 0.3333, 0.3692], ["C", 0.6667, 0.6667, 0.3692], ["C", 0.8333, 0.0, 0.3692], ["C", 0.6667, 0.1667, 0.3692], ["C", 0.8333, 0.5, 0.3692], ["C", 0.0, 0.8333, 0.3692], ["C", 0.0, 0.3333, 0.3692], ["H", 0.1667, 0.6667, 0.3456], ["H", 0.3333, 0.0, 0.3456], ["H", 0.1667, 0.1667, 0.3456], ["H", 0.3333, 0.5, 0.3456], ["H", 0.5, 0.8333, 0.3456], ["H", 0.5, 0.3333, 0.3456], ["H", 0.6667, 0.6667, 0.3456], ["H", 0.8333, 0.0, 0.3456], ["H", 0.6667, 0.1667, 0.3456], ["H", 0.8333, 0.5, 0.3456], ["H", 0.0, 0.8333, 0.3456], ["H", 0.0, 0.3333, 0.3456], ["Si", 0.9997, 0.4981, 0.9989], ["Si", 0.1686, 0.8278, 0.0008], ["Si", 0.9993, 0.9998, 0.9995], ["Si", 0.1676, 0.3306, 0.9997], ["Si", 0.3339, 0.6631, 0.9987], ["Si", 0.3294, 0.1602, 0.9984], ["Si", 0.4968, 0.4978, 0.9992], ["Si", 0.6647, 0.835, 0.9994], ["Si", 0.4977, 0.9982, 0.0002], ["Si", 0.667, 0.3314, 0.9988], ["Si", 0.8293, 0.6654, 0.9987], ["Si", 0.8312, 0.1648, 0.9992], ["C", 0.1655, 0.6594, 0.0143], ["C", 0.3318, 0.9967, 0.0147], ["C", 0.1654, 0.1621, 0.0142], ["C", 0.3302, 0.4953, 0.0146], ["C", 0.4971, 0.8311, 0.014], ["C", 0.4971, 0.3284, 0.0127], ["C", 0.6627, 0.6659, 0.0137], ["C", 0.8321, 0.9987, 0.0136], ["C", 0.6649, 0.1645, 0.014], ["C", 0.8308, 0.4985, 0.0133], ["C", 0.9983, 0.8311, 0.0132], ["C", 0.9978, 0.3297, 0.0136], ["Si", 0.1671, 0.6656, 0.0555], ["Si", 0.3338, 0.0004, 0.0557], ["Si", 0.1671, 0.1665, 0.0554], ["Si", 0.3332, 0.5, 0.0555], ["Si", 0.4998, 0.8333, 0.0554], ["Si", 0.4998, 0.3327, 0.0548], ["Si", 0.6666, 0.6672, 0.0552], ["Si", 0.8336, 0.0004, 0.0553], ["Si", 0.667, 0.1669, 0.0554], ["Si", 0.8334, 0.5003, 0.055], ["Si", 0.9997, 0.8332, 0.0551], ["Si", 0.0002, 0.3332, 0.0551], ["C", 0.1667, 0.5, 0.0695], ["C", 0.3333, 0.8333, 0.0695], ["C", 0.1667, 1.0, 0.0695], ["C", 0.3333, 0.3333, 0.0695], ["C", 0.5, 0.6667, 0.0695], ["C", 0.5, 0.1667, 0.0695], ["C", 0.6667, 0.5, 0.0695], ["C", 0.8333, 0.8333, 0.0695], ["C", 0.6667, 1.0, 0.0695], ["C", 0.8333, 0.3333, 0.0695], ["C", 0.0, 0.6667, 0.0695], ["C", 0.0, 0.1667, 0.0695], ["Si", 0.1667, 0.5, 0.1113], ["Si", 0.3333, 0.8333, 0.1113], ["Si", 0.1667, 1.0, 0.1113], ["Si", 0.3333, 0.3333, 0.1113], ["Si", 0.5, 0.6667, 0.1113], ["Si", 0.5, 0.1667, 0.1113], ["Si", 0.6667, 0.5, 0.1113], ["Si", 0.8333, 0.8333, 0.1113], ["Si", 0.6667, 1.0, 0.1113], ["Si", 0.8333, 0.3333, 0.1113], ["Si", 0.0, 0.6667, 0.1113], ["Si", 0.0, 0.1667, 0.1113], ["C", 0.1667, 0.6667, 0.1253], ["C", 0.3333, 0.0, 0.1253], ["C", 0.1667, 0.1667, 0.1253], ["C", 0.3333, 0.5, 0.1253], ["C", 0.5, 0.8333, 0.1253], ["C", 0.5, 0.3333, 0.1253], ["C", 0.6667, 0.6667, 0.1253], ["C", 0.8333, 0.0, 0.1253], ["C", 0.6667, 0.1667, 0.1253], ["C", 0.8333, 0.5, 0.1253], ["C", 0.0, 0.8333, 0.1253], ["C", 0.0, 0.3333, 0.1253], ["Si", 0.1667, 0.6667, 0.167], ["Si", 0.3333, 0.0, 0.167], ["Si", 0.1667, 0.1667, 0.167], ["Si", 0.3333, 0.5, 0.167], ["Si", 0.5, 0.8333, 0.167], ["Si", 0.5, 0.3333, 0.167], ["Si", 0.6667, 0.6667, 0.167], ["Si", 0.8333, 0.0, 0.167], ["Si", 0.6667, 0.1667, 0.167], ["Si", 0.8333, 0.5, 0.167], ["Si", 0.0, 0.8333, 0.167], ["Si", 0.0, 0.3333, 0.167], ["C", 1.0, 0.5, 0.1808], ["C", 0.1667, 0.8333, 0.1808], ["C", 0.0, 0.0, 0.1808], ["C", 0.1667, 0.3333, 0.1808], ["C", 0.3333, 0.6667, 0.1808], ["C", 0.3333, 0.1667, 0.1808], ["C", 0.5, 0.5, 0.1808], ["C", 0.6667, 0.8333, 0.1808], ["C", 0.5, 1.0, 0.1808], ["C", 0.6667, 0.3333, 0.1808], ["C", 0.8333, 0.6667, 0.1808], ["C", 0.8333, 0.1667, 0.1808], ["Si", 1.0, 0.5, 0.2227], ["Si", 0.1667, 0.8333, 0.2227], ["Si", 0.0, 0.0, 0.2227], ["Si", 0.1667, 0.3333, 0.2227], ["Si", 0.3333, 0.6667, 0.2227], ["Si", 0.3333, 0.1667, 0.2227], ["Si", 0.5, 0.5, 0.2227], ["Si", 0.6667, 0.8333, 0.2227], ["Si", 0.5, 1.0, 0.2227], ["Si", 0.6667, 0.3333, 0.2227], ["Si", 0.8333, 0.6667, 0.2227], ["Si", 0.8333, 0.1667, 0.2227], ["C", 0.1667, 0.6667, 0.2366], ["C", 0.3333, 0.0, 0.2366], ["C", 0.1667, 0.1667, 0.2366], ["C", 0.3333, 0.5, 0.2366], ["C", 0.5, 0.8333, 0.2366], ["C", 0.5, 0.3333, 0.2366], ["C", 0.6667, 0.6667, 0.2366], ["C", 0.8333, 0.0, 0.2366], ["C", 0.6667, 0.1667, 0.2366], ["C", 0.8333, 0.5, 0.2366], ["C", 0.0, 0.8333, 0.2366], ["C", 0.0, 0.3333, 0.2366], ["H", 0.1667, 0.6667, 0.2603], ["H", 0.3333, 0.0, 0.2603], ["H", 0.1667, 0.1667, 0.2603], ["H", 0.3333, 0.5, 0.2603], ["H", 0.5, 0.8333, 0.2603], ["H", 0.5, 0.3333, 0.2603], ["H", 0.6667, 0.6667, 0.2603], ["H", 0.8333, 0.0, 0.2603], ["H", 0.6667, 0.1667, 0.2603], ["H", 0.8333, 0.5, 0.2603], ["H", 0.0, 0.8333, 0.2603], ["H", 0.0, 0.3333, 0.2603], ["O", 0.8144, 0.16, 0.6447], ["O", 0.0558, 0.2289, 0.6932], ["O", 0.5082, 0.9593, 0.7777], ["O", 0.2431, 0.179, 0.8369], ["O", 0.1236, 0.3397, 0.8667], ["O", 0.1578, 0.613, 0.889], ["Lu", 0.7827, 0.4138, 0.8035], ["Ga", 0.7959, 0.6726, 0.9451], ["O", 0.974, 0.415, 0.7933], ["O", 0.8196, 0.6297, 0.8048], ["O", 0.1135, 0.7219, 0.7572], ["O", 0.0011, 0.0036, 0.963], ["Ga", 0.1644, 0.4496, 0.9012], ["O", 0.1125, 0.0969, 0.9092], ["O", 0.1712, 0.3179, 0.9646], ["O", 0.2013, 0.3223, 0.7551], ["O", 0.218, 0.4052, 0.8101], ["Ga", 0.471, 0.6287, 0.9385], ["O", 0.8108, 0.5605, 0.7378], ["Lu", 0.1665, 0.0265, 0.8711], ["Lu", 0.9414, 0.596, 0.8839], ["O", 0.777, 0.1145, 0.8525], ["O", 0.4602, 0.4506, 0.6391], ["Ga", 0.0554, 0.1772, 0.9385], ["Lu", 0.585, 0.9247, 0.6847], ["Lu", 0.3392, 0.8171, 0.7464], ["O", 0.343, 0.6535, 0.9636], ["Lu", 0.3921, 0.4978, 0.7352], ["O", 0.8111, 0.349, 0.6914], ["O", 0.0037, 0.3009, 0.9195], ["Ga", 0.7202, 0.6927, 0.7833], ["O", 0.8159, 0.4025, 0.9078], ["O", 0.8929, 0.7999, 0.6954], ["O", 0.9396, 0.1235, 0.7962], ["O", 0.6729, 0.8468, 0.6457], ["O", 0.3377, 0.1595, 0.6431], ["O", 0.0105, 0.4037, 0.7354], ["O", 0.554, 0.1236, 0.6931], ["O", 0.6053, 0.1842, 0.8208], ["Lu", 0.208, 0.6012, 0.6722], ["Lu", 0.5542, 0.6267, 0.6659], ["Ga", 0.735, 0.6865, 0.7191], ["O", 0.7898, 0.0641, 0.7119], ["O", 0.6721, 0.3247, 0.9626], ["Lu", 0.6267, 0.3341, 0.7199], ["O", 0.4986, 0.7965, 0.9154], ["Ga", 0.9842, 0.5599, 0.7364], ["O", 0.6827, 0.3565, 0.6409], ["O", 0.3521, 0.4949, 0.908], ["O", 0.4066, 0.3057, 0.7178], ["O", 0.494, 0.4972, 0.9641], ["Ga", 0.8679, 0.3357, 0.9406], ["Lu", 0.4276, 0.627, 0.8103], ["O", 0.8072, 0.6726, 0.6404], ["Lu", 0.5444, 0.4897, 0.8876], ["Lu", 0.9667, 0.2869, 0.8329], ["O", 0.9494, 0.7367, 0.9192], ["Ga", 0.6114, 0.956, 0.9389], ["O", 0.7435, 0.5831, 0.865], ["O", 0.1611, 0.0533, 0.6942], ["O", 0.0014, 0.8371, 0.8532], ["O", 0.4997, 0.0034, 0.9641], ["O", 0.6495, 0.6453, 0.921], ["Lu", 0.056, 0.847, 0.7282], ["O", 0.1831, 0.8254, 0.6439], ["Ga", 0.1278, 0.4339, 0.7718], ["O", 0.0273, 0.0237, 0.6396], ["Lu", 0.9369, 0.0061, 0.6784], ["O", 0.1727, 0.8151, 0.9661], ["Lu", 0.2638, 0.2865, 0.6716], ["O", 0.3203, 0.136, 0.9626], ["O", 0.6627, 0.8432, 0.9633], ["O", 0.4562, 0.513, 0.8459], ["Lu", 0.6887, 0.2412, 0.8736], ["O", 0.4439, 0.805, 0.8399], ["Ga", 0.5092, 0.1352, 0.7843], ["O", 0.3047, 0.611, 0.7651], ["O", 0.6268, 0.0957, 0.9119], ["O", 0.6567, 0.2886, 0.7639], ["O", 0.5941, 0.7403, 0.7098], ["O", 0.6487, 0.5227, 0.6933], ["Lu", 0.3179, 0.9904, 0.6749], ["O", 0.2814, 0.9502, 0.8982], ["Lu", 0.5002, 0.1799, 0.9335], ["Lu", 0.1785, 0.1829, 0.792], ["O", 0.166, 0.3582, 0.6407], ["O", 0.6942, 0.7913, 0.8165], ["O", 0.2945, 0.9731, 0.7268], ["O", 0.0582, 0.6538, 0.6995], ["O", 0.8239, 0.1609, 0.9626], ["Lu", 0.8679, 0.5696, 0.6709], ["O", 0.0067, 0.518, 0.6428], ["O", 0.5346, 0.5701, 0.7736], ["O", 0.3732, 0.6758, 0.6407], ["O", 0.0839, 0.0361, 0.7528], ["O", 0.3357, 0.5072, 0.6903], ["Lu", 0.8894, 0.042, 0.7535], ["O", 0.5123, 0.013, 0.6431], ["O", 0.9888, 0.4911, 0.9636], ["O", 0.3504, 0.1529, 0.7754], ["O", 0.8676, 0.4119, 0.8476], ["Ga", 0.9197, 0.2697, 0.7045], ["Lu", 0.1326, 0.9279, 0.9355], ["Ga", 0.2744, 0.1341, 0.7348], ["O", 0.368, 0.8051, 0.6974], ["Ga", 0.6792, 0.2078, 0.6606], ["O", 0.8127, 0.8157, 0.7527], ["Lu", 0.3598, 0.8048, 0.8847], ["Ga", 0.8185, 0.7322, 0.8392], ["O", 0.5121, 0.278, 0.8915], ["Lu", 0.6353, 0.9767, 0.8213], ["Ga", 0.2771, 0.3593, 0.8466]]}, "definitions": "The barrier for holes is the channel's valence edge less the insulator's, and that for electrons is the insulator's conduction edge less the channel's. By our own rule, the glass's valence edge passes over one filled level for every 20 anions, which in oxides usually puts it 0.2 to 0.7 eV under the highest, and with nitrogen can put it further. Its conduction edge passes over up to as many empty levels that are spread over fewer than ten atoms.", "run_times": ["r²SCAN and HSE06 on the channel's crystal (8 atoms): 8 s on 16 vCPUs (Intel Xeon).", "melt, quench and vibrations of the glass with PET-MAD, 6 runs (105 atoms): 1,722 to 3,261 s each on 4 vCPUs (AMD EPYC).", "r²SCAN relaxation of the glass in the DFT code, 6 runs (105 atoms): 235 to 914 s each on 16 vCPUs (Intel Xeon).", "levels of the glass in the DFT code, once with HSE06 and twice with dielectric-dependent PBE0, 6 runs (105 atoms): 415 to 1,125 s each on 16 vCPUs (AMD EPYC, Intel Xeon).", "melt and quench of the insulator on the channel with PET-MAD, 10 runs (280 atoms): 706 to 1,774 s each on 16 vCPUs (AMD EPYC, Intel Xeon).", "r²SCAN relaxation of the stack in the DFT code, 10 runs (376 atoms): 276 to 804 s each on 16 vCPUs (Intel Xeon)."]}